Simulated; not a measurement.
{"formula": "ZnInGaO4", "crystal": "ordered InGaZnO4", "space_group": "R3m", "property": "how much a point defect lowers the lattice thermal conductivity", "of": {"defect": "Ca on In's site", "site": "3a (0, 0, 0.2153)", "charge": -1, "unpaired_electrons": 0, "guest's_distance_from_that_site_in_r²SCAN_Å": 0.05, "masses_amu": {"Ca": 40.1, "In": 114.8}, "1e20_per_cm3_as_percent_of_the_atoms": 0.12}, "series": ["Defects on In's site in ordered InGaZnO4, at a charge of −1, as scatterers of heat", "Ca on In's site in ordered InGaZnO4, at each charge, as a scatterer of heat", "Ca on In's site in different crystals, at a charge of −1, as a scatterer of heat"], "method": {"programs": "VASP 6.6.1 for the forces, phono3py 4.13 for three-phonon scattering and the Boltzmann equation, FourPhonon 1.3 for four-phonon scattering, and our own scripts for the sum over the three lowest branches, isotope scattering (by Tamura's formula), relaxations, force constants and T-matrix", "steps": ["The defect's spin and starting structure were taken from a separate search of ours in VASP, among several structures. By that search's energies in r²SCAN, set against HSE06's band edges, this is its stable charge for Fermi levels from 0.65 to 3.03 eV above the valence-band top, in a gap of 3.03 eV.", "It was relaxed in r²SCAN in supercells of 63 and 175 sites, and from r²SCAN's structure in HSE06 and in PBEsol in 63, each at that method's own lattice constants, in a uniform background charge. Its distances and stretching constants are given for the large supercell in r²SCAN, and for the small one in the other two.", "In each of those, force constants were calculated for the guest and its first neighbours, and for any far-moved or spin-bearing atoms and their neighbours, by moves of ±0.02 Å, with symmetry used for equivalent atoms. In r²SCAN's small supercell that was done for the nearest 14 atoms, out to about the second neighbours, and every method takes the outer ones' part from there. HSE06 and PBEsol take the change from the small supercell to the large one from r²SCAN. Further out, to about 9 Å, the change in the force constants comes from the defect's strain and the pure crystal's third-order constants.", "Each phonon's rate of scattering is the T-matrix's, which holds to all orders for one defect in an endless crystal (after Mingo and others, 2010). It's averaged over the defect's orientations, multiplied by the concentration, and added to the phonon's other rates. A rate that is given for a frequency is a weighted mean over the phonons within about 12% of it, each scaled to it as the fourth power (or within about 20% and as the square, for the pure crystal's). So near a sharp resonance it can be far from the rate at that very frequency. Mass and bonds interfere, so their separate parts don't add up to the whole. A resonance here is a frequency at which one scattering channel's phase shift rises through an odd multiple of π/2, where that channel scatters as strongly as it can. It may be sharp or very broad, and is counted only if the shift goes on by at least 0.1π before it falls back. The shifts are found with the crystal's spectrum smoothed over about 0.2% of its highest frequency, so a resonance that needs a sharper feature of that spectrum, such as a flat band's edge, isn't counted. In 200 tests on coarser grids of frequencies and wavevectors, 96% gave the same result within 3%. In the others the lowest resonance moved by up to 60%, or was found on only one grid.", "The pure crystal was relaxed in each method, at 0 K and with no thermal expansion. HSE06's was relaxed in r²SCAN with the hybrid's change in the forces and stress added, as found in a supercell of 63 atoms.", "Its harmonic force constants come from moving each atom by ±0.02 Å, in r²SCAN in a supercell of 224 atoms. HSE06's and PBEsol's are those, plus the method's own difference from r²SCAN in 63 atoms. Each supercell has one k-point, away from Γ, and a cutoff of 420 eV. The dipoles' long-range part has VASP's Born charges in PBEsol, and the electronic permittivity in r²SCAN from our DFT code. It's multiplied by 1.07 in HSE06 and 0.89 in PBEsol, as fitted to their distant force constants.", "Its third- and fourth-order constants were fitted to the forces in small, randomly shaken supercells, in r²SCAN and in PBEsol. HSE06 has no fit of its own. It takes r²SCAN's, with the third order multiplied by 0.97, the ratio of the two methods' cubic forces in one shaken supercell.", "The conductivity is the lattice's alone, with three-phonon, four-phonon and natural isotope scattering, and is a mean over directions unless one is named. Relaxation times were summed over a mesh of 4,761 wavevectors, except in the three lowest branches, which our own script summed over 6,000 distinct ones that crowd towards Γ. There the three- and four-phonon rates are interpolated, with the three-phonon ones near Γ calculated on meshes two and four times as fine. For longer waves than were calculated, both are taken to fall as the square of the frequency. What the full solution of the Boltzmann equation adds to the relaxation times' result was taken from a mesh of 729 wavevectors, and the tunnelling between branches was added."], "known_error": "This method missed our pass mark against measurements at 300 K. For 11 impurities that give few free carriers, r²SCAN's added thermal resistivity is typically off by a factor of 1.6, either way, where the mark was 1.5. The worst three are off by 2.5 to 3, and the conductivity itself typically by 22%. Of 21 pairs of their samples that differ clearly, 15 are in the right order. A twelfth impurity gave no result. No oxide is in that check. It's much worse for dopants that give free carriers. For five in Si, 3C-SiC and GaN, the measured added resistivity is typically four times r²SCAN's, and can be far more, probably because the carriers' own scattering is left out. So these values aren't those of a crystal with that many free carriers. The change in the force constants is cut off beyond the nearest atoms, in every method alike. Against r²SCAN's own forces for a frozen sound wave, on ten dopants, that put the bonds' part of the scattering off by about 10% in the middle of the acoustic band, and by a typical factor of 1.5 (2.7 at worst) at the lowest frequencies tested, either way. Against published calculations of 12 defects, r²SCAN's added resistivity is within 40% for nine. For three shallow dopants it's about two to four times smaller than theirs, which we haven't explained."}, "results": {"r²SCAN": {"mean_conductivity_at_300_K_without_free_carriers_W_per_m_K": {"pure": 24.6, "1e17 per cm³": 24.6, "1e18 per cm³": 24.6, "1e19 per cm³": 24.4, "1e20 per cm³": 22.9, "1e21 per cm³": 16.6}, "defects_per_cm3_that_lower_it_by": {"a tenth": 1.6e+20, "half": "over 1e21"}, "with_1e20_defects_per_cm3": {"fall_at_300_K_percent": 6.9, "added_thermal_resistivity_at_300_K_m_K_per_kW": 3.0, "conductivity_at_300_K_with_part_of_the_scattering_W_per_m_K": {"the change of mass alone": 23.3, "the change of the bonds alone": 23.2}, "other_conductivities_W_per_m_K": {"across c, at 300 K": {"pure": 27.8, "with_defects": 25.7}, "along c, at 300 K": {"pure": 18.2, "with_defects": 17.4}, "at 200 K": {"pure": 43.5, "with_defects": 38.7}, "at 400 K": {"pure": 17.2, "with_defects": 16.4}, "at 600 K": {"pure": 10.6, "with_defects": 10.3}, "with boundaries that limit free paths to 20 nm, at 300 K": {"pure": 5.76, "with_defects": 5.44}, "with boundaries that limit free paths to 100 nm, at 300 K": {"pure": 10.4, "with_defects": 9.59}, "with boundaries that limit free paths to 1000 nm, at 300 K": {"pure": 17.0, "with_defects": 15.6}}, "below_which_half_of_the_heat_is_carried_by_relaxation_times_at_300_K": {"frequency_THz": {"pure": 1.7}, "free_path_nm": {"pure": 180}}, "mean_scattering_rates_of_phonons_at_300_K_per_ns": {"0.5 THz": {"by_the_defects": 0.011, "by_their_mass_alone": 0.0066, "by_their_bonds_alone": 0.0044, "in_the_pure_crystal": 1.8}, "1 THz": {"by_the_defects": 0.16, "by_their_mass_alone": 0.1, "by_their_bonds_alone": 0.066, "in_the_pure_crystal": 8.0}, "1.5 THz": {"by_the_defects": 0.78, "by_their_mass_alone": 0.5, "by_their_bonds_alone": 0.36, "in_the_pure_crystal": 21}, "2 THz": {"by_the_defects": 2.0, "by_their_mass_alone": 1.1, "by_their_bonds_alone": 30, "in_the_pure_crystal": 37}, "3 THz": {"by_the_defects": 31, "by_their_mass_alone": 12, "by_their_bonds_alone": 25, "in_the_pure_crystal": 130}, "4 THz": {"by_the_defects": 22, "by_their_mass_alone": 19, "by_their_bonds_alone": 16, "in_the_pure_crystal": 170}}}, "lowest_resonance": {"frequency_THz": 3.0}, "the_guest's_neighbours": [{"to": "3 O", "distance_Å": 2.32, "stretching_constant_eV_per_Å2": 3.1}, {"to": "3 O", "distance_Å": 2.33, "stretching_constant_eV_per_Å2": 2.8}], "In's_neighbours_in_the_pure_crystal": [{"to": "6 O", "distance_Å": 2.19, "stretching_constant_eV_per_Å2": 4.3}], "principal_stiffnesses_against_moving_that_atom_alone_eV_per_Å2": {"Ca": [6.2, 13.3, 13.3], "In in the pure crystal": [10.3, 19.5, 19.5]}}, "HSE06": {"mean_conductivity_at_300_K_without_free_carriers_W_per_m_K": {"pure": 25.5, "1e17 per cm³": 25.5, "1e18 per cm³": 25.5, "1e19 per cm³": 25.3, "1e20 per cm³": 23.8, "1e21 per cm³": 17.2}, "defects_per_cm3_that_lower_it_by": {"a tenth": 1.6e+20, "half": "over 1e21"}, "with_1e20_defects_per_cm3": {"fall_at_300_K_percent": 6.7, "added_thermal_resistivity_at_300_K_m_K_per_kW": 2.8, "conductivity_at_300_K_with_part_of_the_scattering_W_per_m_K": {"the change of mass alone": 24.1, "the change of the bonds alone": 24.0}, "other_conductivities_W_per_m_K": {"across c, at 300 K": {"pure": 28.7, "with_defects": 26.6}, "along c, at 300 K": {"pure": 19.1, "with_defects": 18.2}, "at 200 K": {"pure": 44.8, "with_defects": 40.0}, "at 400 K": {"pure": 17.8, "with_defects": 16.9}, "at 600 K": {"pure": 11.0, "with_defects": 10.7}, "with boundaries that limit free paths to 20 nm, at 300 K": {"pure": 5.88, "with_defects": 5.55}, "with boundaries that limit free paths to 100 nm, at 300 K": {"pure": 10.7, "with_defects": 9.85}, "with boundaries that limit free paths to 1000 nm, at 300 K": {"pure": 17.4, "with_defects": 16.0}}, "below_which_half_of_the_heat_is_carried_by_relaxation_times_at_300_K": {"frequency_THz": {"pure": 1.7}, "free_path_nm": {"pure": 180}}, "mean_scattering_rates_of_phonons_at_300_K_per_ns": {"0.5 THz": {"by_the_defects": 0.01, "by_their_mass_alone": 0.0062, "by_their_bonds_alone": 0.0039, "in_the_pure_crystal": 1.7}, "1 THz": {"by_the_defects": 0.15, "by_their_mass_alone": 0.095, "by_their_bonds_alone": 0.057, "in_the_pure_crystal": 8.2}, "1.5 THz": {"by_the_defects": 0.73, "by_their_mass_alone": 0.48, "by_their_bonds_alone": 0.29, "in_the_pure_crystal": 20}, "2 THz": {"by_the_defects": 1.9, "by_their_mass_alone": 1.1, "by_their_bonds_alone": 12, "in_the_pure_crystal": 35}, "3 THz": {"by_the_defects": 29, "by_their_mass_alone": 11, "by_their_bonds_alone": 26, "in_the_pure_crystal": 120}, "4 THz": {"by_the_defects": 20, "by_their_mass_alone": 19, "by_their_bonds_alone": 15, "in_the_pure_crystal": 170}}}, "lowest_resonance": {"frequency_THz": 3.2}, "the_guest's_neighbours": [{"to": "3 O", "distance_Å": 2.31, "stretching_constant_eV_per_Å2": 2.8}, {"to": "3 O", "distance_Å": 2.32, "stretching_constant_eV_per_Å2": 2.6}], "In's_neighbours_in_the_pure_crystal": [{"to": "6 O", "distance_Å": 2.19, "stretching_constant_eV_per_Å2": 4.1}], "principal_stiffnesses_against_moving_that_atom_alone_eV_per_Å2": {"Ca": [6.1, 12.9, 12.9], "In in the pure crystal": [10.3, 19.5, 19.5]}}, "PBEsol": {"mean_conductivity_at_300_K_without_free_carriers_W_per_m_K": {"pure": 23.3, "1e17 per cm³": 23.3, "1e18 per cm³": 23.3, "1e19 per cm³": 23.1, "1e20 per cm³": 21.7, "1e21 per cm³": 15.7}, "defects_per_cm3_that_lower_it_by": {"a tenth": 1.6e+20, "half": "over 1e21"}, "with_1e20_defects_per_cm3": {"fall_at_300_K_percent": 6.9, "added_thermal_resistivity_at_300_K_m_K_per_kW": 3.2, "conductivity_at_300_K_with_part_of_the_scattering_W_per_m_K": {"the change of mass alone": 22.1, "the change of the bonds alone": 21.9}, "other_conductivities_W_per_m_K": {"across c, at 300 K": {"pure": 26.2, "with_defects": 24.3}, "along c, at 300 K": {"pure": 17.5, "with_defects": 16.7}, "at 200 K": {"pure": 41.0, "with_defects": 36.5}, "at 400 K": {"pure": 16.3, "with_defects": 15.5}, "at 600 K": {"pure": 10.2, "with_defects": 9.87}, "with boundaries that limit free paths to 20 nm, at 300 K": {"pure": 5.48, "with_defects": 5.18}, "with boundaries that limit free paths to 100 nm, at 300 K": {"pure": 9.81, "with_defects": 9.08}, "with boundaries that limit free paths to 1000 nm, at 300 K": {"pure": 16.0, "with_defects": 14.7}}, "below_which_half_of_the_heat_is_carried_by_relaxation_times_at_300_K": {"frequency_THz": {"pure": 1.6}, "free_path_nm": {"pure": 190}}, "mean_scattering_rates_of_phonons_at_300_K_per_ns": {"0.5 THz": {"by_the_defects": 0.013, "by_their_mass_alone": 0.0072, "by_their_bonds_alone": 0.0062, "in_the_pure_crystal": 1.9}, "1 THz": {"by_the_defects": 0.19, "by_their_mass_alone": 0.11, "by_their_bonds_alone": 0.089, "in_the_pure_crystal": 8.4}, "1.5 THz": {"by_the_defects": 0.93, "by_their_mass_alone": 0.54, "by_their_bonds_alone": 0.51, "in_the_pure_crystal": 22}, "2 THz": {"by_the_defects": 2.2, "by_their_mass_alone": 1.2, "by_their_bonds_alone": 35, "in_the_pure_crystal": 40}, "3 THz": {"by_the_defects": 26, "by_their_mass_alone": 10, "by_their_bonds_alone": 17, "in_the_pure_crystal": 120}, "4 THz": {"by_the_defects": 25, "by_their_mass_alone": 21, "by_their_bonds_alone": 18, "in_the_pure_crystal": 190}}}, "lowest_resonance": {"frequency_THz": 2.9}, "the_guest's_neighbours": [{"to": "4 O", "distance_Å": 2.31, "stretching_constant_eV_per_Å2": 2.8}, {"to": "2 O", "distance_Å": 2.32, "stretching_constant_eV_per_Å2": 2.6}], "In's_neighbours_in_the_pure_crystal": [{"to": "6 O", "distance_Å": 2.19, "stretching_constant_eV_per_Å2": 4.1}], "principal_stiffnesses_against_moving_that_atom_alone_eV_per_Å2": {"Ca": [5.7, 12.0, 12.2], "In in the pure crystal": [9.7, 18.4, 18.4]}}}, "agreement": "At 300 K, 1e20 of these defects per cm³ lower the mean conductivity by 6.9% in r²SCAN, 6.7% in HSE06 and 6.9% in PBEsol. So the methods agree closely on the added resistivity, whose largest value is 1.12 times the smallest. Beside that of the In that it replaces, the guest's mean stiffness is 33% lower in r²SCAN, 35% lower in HSE06 and 36% lower in PBEsol. In every method the changes of mass and of the bonds scatter about equally. The lowest resonance is at 3.0 THz in r²SCAN, 3.2 THz in HSE06 and 2.9 THz in PBEsol.", "structure": {"host": {"cell_in_Å": {"r²SCAN": {"a": 3.317, "c": 25.809}, "HSE06": {"a": 3.313, "c": 25.837}, "PBEsol": {"a": 3.317, "c": 25.791}}, "sites_in_r²SCAN": [["Zn", "3a", 0.0, 0.0, -0.0004], ["In", "3a", 0.0, 0.0, 0.2153], ["Ga", "3a", 0.0, 0.0, 0.4313], ["O", "3a", 0.0, 0.0, 0.0973], ["O", "3a", 0.0, 0.0, 0.3548], ["O", "3a", 0.0, 0.0, 0.507], ["O", "3a", 0.0, 0.0, 0.9232]], "starting_structure": "a calculated one from the Materials Project"}, "the_guest's_place_in_r²SCAN_as_fractions_of_the_cell": [0.0, 0.0, 0.213], "nearby_atoms_in_r²SCAN_in_Å_from_the_guest_with_x_along_a_and_y_in_the_plane_of_a_and_b": [["Ca", 0.0, 0.0, 0.0], ["O", -1.79, -1.03, -1.06], ["O", 0.0, 2.07, -1.06], ["O", 1.79, -1.03, -1.06], ["O", -1.77, 1.02, 1.13], ["O", 0.0, -2.04, 1.13], ["O", 1.77, 1.02, 1.13], ["O", 0.0, 0.0, -2.9], ["In", 1.66, -2.88, 0.06], ["In", 1.66, 2.88, 0.06], ["In", -1.66, 2.88, 0.06], ["In", 3.32, 0.0, 0.06], ["In", -3.32, 0.0, 0.06], ["In", -1.66, -2.88, 0.06]]}, "notes": {"on all the methods": ["These values are for this defect alone, spread at random, with no clusters or precipitates. The higher concentrations may be far more than the crystal can dissolve.", "A charged defect comes with free carriers or with other defects that balance its charge, and their own scattering is left out, as is any heat that carriers conduct. For a shallow dopant, the free carriers can scatter more than the dopant does.", "The charge's pull on the ions is included only within the supercell. In 16 tests in r²SCAN, carrying it on to 11 Å by Coulomb's law typically raised the added resistivity by about 10% (from −4 to +21%), so it's probably a little low here, unless other charges screen that pull. The rates at the lowest frequencies typically rose by half, and at most nearly threefold, while some others fell. In 56 more tests it moved the lowest resonance by over 10% in about a tenth, and at most by a factor of two.", "Spin–orbit coupling is left out.", "In r²SCAN, the added resistivity at 1e20 per cm³ changes by under 0.1% without the finest mesh of wavevectors, by relaxation times, and by 5.8% if the second neighbours' own force constants come from the strain alone.", "The real material's atoms are disordered, which scatters phonons strongly. This ordered model conducts much better, so a defect lowers its conductivity by a larger share.", "The pure crystal's own force constants and scattering rates were calculated once beforehand, in 1,491 core-hours, which the runs below leave out.", "VASP prints its BRMIX warning once in a charged cell's first, rough run, since that starts from neutral atoms' density. That one is harmless."]}, "run_times": ["r²SCAN relaxation in VASP (63 atoms): 1,163 s on 16 vCPUs (AMD EPYC).", "r²SCAN force constants in VASP (63 atoms): 3,393 s on 16 vCPUs (AMD EPYC).", "the change in the force constants, and the supercell's stability, 4 runs: 2 s each on 4 vCPUs (AMD EPYC).", "r²SCAN relaxation in VASP (175 atoms): 2,685 s on 32 vCPUs (Intel Xeon).", "r²SCAN force constants in VASP, 3 runs (175 atoms): 2,316 to 3,784 s each on 32 vCPUs (AMD EPYC).", "the T-matrix, and the Boltzmann equation in phono3py, 3 runs: 160 to 240 s each on 16 vCPUs (AMD EPYC, Intel Xeon).", "the scattering's phase shifts, for any resonances, 3 runs: 72 to 81 s each on 16 vCPUs (Intel Xeon).", "HSE06 relaxation in VASP (63 atoms): 861 s on 16 vCPUs (AMD EPYC).", "HSE06 force constants in VASP, 3 runs (63 atoms): 2,034 to 2,392 s each on 16 vCPUs (AMD EPYC, Intel Xeon).", "PBEsol relaxation in VASP (63 atoms): 259 s on 16 vCPUs (AMD EPYC).", "PBEsol force constants in VASP (63 atoms): 908 s on 16 vCPUs (Intel Xeon)."]}